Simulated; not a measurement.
{"formula": "CsCl", "space_group": "Pm-3m", "property": "the optical frequencies, with the atoms that move in each", "method": {"name": "lattice dynamics at Γ, starting from the crystal as relaxed in optB88-vdW", "program": "VASP 6.6.1", "run_in": "optB88-vdW", "as_run": ["VASP calculated the vibrations at Γ from displacements in optB88-vdW, for the relaxed crystal."], "in_general": "The harmonic frequencies at the zone centre of the primitive cell are calculated in the ground state's own method and magnetic order, for a metal or an insulator. They leave out the longitudinal shift, anharmonicity and the rest of the zone, so they can't show that a crystal is stable. Against 15 or more crystals' measurements, r²SCAN's and HSE06's highest frequency was typically 2 or 3% off, more if soft. Our DFT code gives the force constants, or VASP the forces on displaced atoms, from which our own scripts take them. The scripts impose the crystal's symmetry and the acoustic sum rule, and find the modes."}, "notes": ["VASP calculated the vibrations at Γ from displacements in optB88-vdW, for the relaxed crystal."], "structure": {"cell": {"a": 4.104}, "sites": [["Cs", "1a", 0, 0, 0], ["Cl", "1b", 0.5, 0.5, 0.5]], "relaxed_in": "optB88-vdW", "starting_structure": "a measured one from the Crystallography Open Database"}, "values": {"lowest_optical_vibration_at_Γ_in_cm⁻¹": 102, "highest_vibration_at_Γ_without_the_longitudinal_shift_in_cm⁻¹": 102}, "notes_on_the_results": {"notes": ["Optical vibrations at Γ in cm⁻¹: 102 (×3). Its kinetic energy is 79% Cl and 21% Cs. In a polar crystal these are the transverse frequencies.", "Each element's frequency in cm⁻¹, if one of its atoms moved in every primitive cell, all in step, with the other atoms held, as a root mean square over sites and directions: Cs 47 and Cl 91. The root mean square of all the frequencies at Γ, with the three acoustic ones as zero, is 72 cm⁻¹."]}, "run_times": {"this_calculation": ["VASP, optB88-vdW forces in one displaced cell for Γ phonons, 2 runs (2 atoms, 128 k-points): 25 s to 2.1 min each on 16 vCPUs."]}}